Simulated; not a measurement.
{"formula": "SrAg2InS4", "space_group": "I-42m", "property": "orbital make-up of the electronic states", "method": {"name": "r²SCAN, with Löwdin's projections of the states", "program": "our DFT code", "known_error": "In our tests on 61 crystals, our DFT code and VASP agreed within 0.05 eV on a centre and 1 point on a share nine times in ten, but another choice of orbitals often changes a share by 10 to 60% of itself, and typically moves a centre by 0.1 eV, or by 0.3 for an early metal's d and 0.7 for a metal's p."}, "notes": ["Our DFT code projects the states on free atoms' orbitals, made orthogonal by Löwdin's method, and our own script averages over energy, so counts and shares are approximate.", "A shell's centre is the mean energy of the middle 80% of its filled states, over all its element's atoms, and its marks are the means around their 10% and 90% points. Its count includes its share of the bonds, so a formally empty shell has one too.", "Energies are from the Fermi level, and states are counted down to −12 eV, or −17 for In 5s, In 5p and S 3p. A shell may have gaps between its marks, so its centre is a mean and needn't be a level. Weight in a distant band can pull a mark far out, and the centre too.", "Densities of states are of both spins, and are converged to about 5%, except beside narrow peaks and in dips. Those at the Fermi level are averaged over about 0.1 eV, so beside a steep edge they take in its tail.", "The rest of the states lies in shells that aren't named, such as most elements' outer s, or in no orbital, as between the atoms. Most metals' empty p shells aren't projected on, so their neighbours' counts and shares take in part of that weight.", "The empty d shell of Sr is projected on for the shares, and not for the counts.", "The d shell of Sr is wide enough to take in part of the neighbours' states, so its weight at the Fermi level can be too high.", "These states are calculated without spin–orbit coupling, which would split In 5p."], "values": {"filled_shells": {"Ag 4d": {"electrons_per_atom": 9.7, "centre_eV": -4.1, "lower_mark_eV": -5.3, "upper_mark_eV": -2.3}, "In 5s": {"electrons_per_atom": 1.0, "centre_eV": -6.84, "lower_mark_eV": -13.3, "upper_mark_eV": -3.6}, "In 5p": {"electrons_per_atom": 1.6, "centre_eV": null, "lower_mark_eV": null, "upper_mark_eV": -2.1}, "S 3p": {"electrons_per_atom": 4.9, "centre_eV": -2.9, "lower_mark_eV": -5.4, "upper_mark_eV": -1.2}}, "states_at_the_fermi_level_per_eV_per_atom": 0.26, "mean_states_per_eV_per_atom_in_ranges_from_the_fermi_level": {"−1.5 to 0 eV": 0.38, "−0.3 to 0 eV": 0.24, "0 to 0.3 eV": 0.25, "0 to 1.5 eV": 0.084}, "shares_at_the_fermi_level_percent": {"S 3p": 63, "Ag 4d": 25, "Sr 4d": 2, "In 5p": 2, "the rest": 7}, "states_at_the_fermi_level_per_eV_per_atom_of_its_element": {"Ag 4d": 0.27, "Sr 4d": 0.045, "In 5s": 0.008, "In 5p": 0.034, "S 3p": 0.33}}, "structure": {"cell": {"a": 6.953, "c": 7.612}, "sites": [["Ag", "4d", 0, 0.5, 0.25], ["Sr", "2a", 0, 0, 0], ["In", "2b", 0, 0, 0.5], ["S", "8i", 0.2036, 0.2036, 0.3059]], "relaxed_in": "r²SCAN", "starting_structure": "a calculated one from the Alexandria database"}, "ground_state": {"method": "r²SCAN", "program": "our DFT code", "energy_above_hull_meV_per_atom": 22, "magnetic_order": "none"}, "notes_on_the_results": {"notes": ["Part of In 5p lies far down, among the s bands, which pull its lower mark down to −12.8 eV, and can pull its centre too, which comes out at −6.43 eV, so neither is given as a value.", "Within 1.5 eV of the Fermi level the density of states, per eV and atom and averaged over about 0.1 eV, is highest (1.17) at the lower end of that range. Unaveraged, it is under 0.002, as in a gap or a very light band, from about +0.98 to +1.38 eV."]}, "run_times": {"this_property": ["Our DFT code, r²SCAN single point with density of states, 2 runs (8 atoms, 7×7×7 k-mesh, 14×14×14 k-mesh for the density of states): 25 to 31 s each on 16 vCPUs (AMD EPYC).", "Of these, the runs added for the analysis of the shells (methods run: r²SCAN) used 8.3 vCPU-minutes.", "Of these, the runs added for the analysis of the Fermi level (methods run: r²SCAN) used 6.7 vCPU-minutes.", "A calculation may also rest on runs that weren't added for it."]}}